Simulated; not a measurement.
{"formula": "La3Zn2", "space_group": "I4/mmm", "property": "orbital make-up of the electronic states", "method": {"name": "r²SCAN, with Löwdin's projections of the states", "program": "our DFT code", "known_error": "In our tests on 61 crystals, our DFT code and VASP agreed within 0.05 eV on a centre and 1 point on a share nine times in ten, but another choice of orbitals often changes a share by 10 to 60% of itself, and typically moves a centre by 0.1 eV, or by 0.3 for an early metal's d and 0.7 for a metal's p."}, "notes": ["Our DFT code projects the states on free atoms' orbitals, made orthogonal by Löwdin's method, and our own script averages over energy, so counts and shares are approximate.", "A shell's centre is the mean energy of the middle 80% of its filled states, over all its element's atoms, and its marks are the means around their 10% and 90% points. Its count includes its share of the bonds, so a formally empty shell has one too.", "In our tests against measurement (in arXiv:1505.05245 and arXiv:2007.11150), r²SCAN put the d states of Zn and Cd 1.6 to 3.2 eV too high.", "Energies are from the Fermi level, and states are counted down to −12 eV, or −17 for La 5d and Zn 3d. A shell may have gaps between its marks, so its centre is a mean and needn't be a level. Weight in a distant band can pull a mark far out, and the centre too.", "Densities of states are of both spins, and are converged to about 5%, except beside narrow peaks and in dips. Those at the Fermi level are averaged over about 0.1 eV, so beside a steep edge they take in its tail.", "The rest of the states lies in shells that aren't named, such as most elements' outer s, or in no orbital, as between the atoms. Most metals' empty p shells aren't projected on, so their neighbours' counts and shares take in part of that weight.", "The d shell of La is wide enough to take in part of the neighbours' states, so its weight in the filled states and at the Fermi level can be too high.", "The f shell of La is empty in the free atom, so its count is mixed in from other states, and its weight in the filled states and at the Fermi level depends much on the projection."], "caution": "The crystal's structure or ground state is in some doubt; see the notes after the results.", "values": {"filled_shells": {"La 5d": {"electrons_per_atom": 2.6, "centre_eV": -1.31, "lower_mark_eV": -4.1, "upper_mark_eV": -0.2}, "La 4f": {"electrons_per_atom": 0.1, "centre_eV": -0.8, "lower_mark_eV": -3.2, "upper_mark_eV": -0.1}, "Zn 3d": {"electrons_per_atom": 9.9, "centre_eV": -7.16, "lower_mark_eV": -7.2, "upper_mark_eV": -7.1}}, "states_at_the_fermi_level_per_eV_per_atom": 0.88, "mean_states_per_eV_per_atom_in_ranges_from_the_fermi_level": {"−1.5 to 0 eV": 0.95, "−0.3 to 0 eV": 1.01, "0 to 0.3 eV": 0.74, "0 to 1.5 eV": 1.16}, "shares_at_the_fermi_level_percent": {"La 5d": 75, "La 4f": 8, "Zn 3d": 1, "the rest": 16}, "states_at_the_fermi_level_per_eV_per_atom_of_its_element": {"La 5d": 1.1, "La 4f": 0.12, "Zn 3d": 0.015}}, "structure": {"cell": {"a": 3.815, "c": 19.709}, "sites": [["La", "2a", 0, 0, 0], ["La", "4e", 0, 0, 0.1824], ["Zn", "4e", 0, 0, 0.4049]], "relaxed_in": "r²SCAN", "starting_structure": "a calculated one from the Alexandria database"}, "ground_state": {"method": "r²SCAN", "program": "our DFT code", "energy_above_hull_meV_per_atom": 4, "magnetic_order": "ferrimagnetic", "kind_of_order_is_decided_in_this_method": false}, "notes_on_the_results": {"notes": ["Within 1.5 eV of the Fermi level the density of states, per eV and atom and averaged over about 0.1 eV, is highest (2.34) at the upper end of that range. Within 1.5 eV of the Fermi level it is lowest (0.73) at +0.25 eV.", "The remaining notes are on the crystal's structure and ground state.", "The magnetic order is undecided, since the lowest states are too close to rank with confidence. DFT often gives a metal weak moments that the real one lacks, so this one's may not be real."]}, "run_times": {"this_property": ["Our DFT code, r²SCAN single point with density of states, 2 runs (5 atoms, 10×10×10 k-mesh, 18×18×18 k-mesh for the density of states, spin-polarised): 44 to 61 s each on 16 vCPUs (AMD EPYC)."]}}